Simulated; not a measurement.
{"formula": "YAu2Zn3", "space_group": "P6/mmm", "property": "electric field gradients and quadrupole couplings", "method": {"name": "r²SCAN", "program": "dft", "known_error": "These runs use's own PAW data, which differ from the ground state's."}, "notes": ["The gradients are for atoms at rest. Vzz is the tensor's principal value of largest size. A coupling is the size of eQVzz/h, for the isotope's tabulated quadrupole moment Q (Stone, IAEA, INDC(NDS)-0833, 2021).", "Spin–orbit coupling is left out, which can move the gradients at and beside Au. In our tests it moved some heavy elements' by next to nothing, and Bi's in Bi₂Se₃ by over half."], "caution": "Some of these results are doubtful; see the notes after them.", "structure": {"cell": {"a": 5.29, "c": 4.427}, "sites": [["Y", "1a", 0, 0, 0], ["Au", "2c", "1/3", "2/3", 0], ["Zn", "3g", 0.5, 0, 0.5]], "relaxed_in": "r²SCAN", "starting_structure": "a calculated one from the Open Quantum Materials Database"}, "values": {"sites": {"Y": {"Vzz_1e21_V_per_m2": 7.11, "asymmetry": 0.0}, "Au": {"Vzz_1e21_V_per_m2": -10.2, "asymmetry": 0.0, "Vzz_axis": "along c", "isotope": "197Au", "quadrupole_coupling_size_MHz": 134, "highest_NQR_line_MHz": 67.2}, "Zn": {"Vzz_1e21_V_per_m2": 4.21, "asymmetry": 0.97, "isotope": "67Zn", "quadrupole_coupling_size_MHz": 12.4, "highest_NQR_line_MHz": 3.3}}}, "ground_state": {"method": "r²SCAN", "program": "dft", "energy_above_hull_meV_per_atom": 0, "magnetic_order": "none"}, "notes_on_the_results": {"notes": ["By Löwdin's projections in the DFT code, Au's d orbitals hold 9.69 electrons, and dxy + dx²−y² − (dxz + dyz)/2 − dz² is −0.01, with z along the axis of Vzz. These counts move charge from anions to cations, so they compare only between sites with like neighbours, and to about 0.03 electron. A positive imbalance makes Vzz more positive, but uneven p orbitals, which aren't counted, often outweigh it.", "The gradient at Au is less sure than the known error says. Those of linear gold(I) were 11 to 38% too small, and those of square-planar gold(III) up to 1.9 mm/s off, most of all where the measured one is near zero.", "At Y and Zn, a coarser mesh of k-points may change the gradient by up to a quarter, or by 0.04 × 10²¹ V/m² where it is small.", "Where the asymmetry is near 1, Vzz's sign and axis say little."]}, "run_times": {"this_property": ["r²SCAN single point with electric field gradients (6 atoms, 4,864 k-points): 20 s on 4 vCPUs (Intel Xeon).", "r²SCAN single point with electric field gradients on a coarser k-mesh as a check (6 atoms, 2,160 k-points): 15 s on 4 vCPUs (Intel Xeon).", "r²SCAN single point (6 atoms, 1,100 k-points): 12 s on 4 vCPUs (AMD EPYC).", "Together these used 3.1 vCPU-minutes."]}}